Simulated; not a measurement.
{"formula": "LiBr·H2O", "space_group": "Cmcm", "property": "dielectric response", "method": {"name": "r²SCAN perturbation theory, at 0 K", "program": "dft"}, "notes": ["Harmonic stretches of bonds to H lie several per cent above the real ones.", "Any group that turns in the real crystal, and would add to the static permittivity, is held here in one orientation.", "The indices and the reflectance, at normal incidence, hold well below the gap and above the vibrations, and the polarisability is by Clausius and Mossotti's relation. A single permittivity is a mean over directions, and the single index and the reflectance follow from the mean electronic permittivity. The principal indices are listed lowest first, and the birefringence is their spread.", "Tensors have x along a and y in the plane of a and b, and a Born tensor is that of the atom at its site's listed position, with a row for each direction of the field. An element's sites are numbered in the structure's order.", "The listed frequencies are harmonic, at Γ and transverse, with each degenerate set given once. Stability away from Γ wasn't calculated.", "The remaining notes are on the crystal's structure and ground state.", "The gap in r²SCAN is typically 20 to 30% too narrow, by our tests."], "structure": {"cell": {"a": 8.062, "b": 7.97, "c": 7.898}, "sites": [["Li", "4a", 0, 0, 0], ["Li", "4c", 0, 0.3068, 0.25], ["O", "8f", 0, 0.2573, -0.0013], ["H", "16h", 0.0946, 0.3056, 0.5614], ["Br", "8g", 0.2432, 0.0258, 0.25]], "relaxed_in": "r²SCAN", "starting_structure": "a measured one from the Crystallography Open Database"}, "values": {"static_permittivity": 8.97, "electronic_permittivity": 2.8, "ionic_permittivity": 6.18, "refractive_index": 1.67, "principal_refractive_indices": [1.66, 1.672, 1.685], "birefringence": 0.025, "reflectance_below_the_gap": 0.063, "electronic_polarisability_Å3_per_formula_unit": 5.67, "static_permittivity_tensor": [[10.2, 0, 0], [0, 8.57, 0], [0, 0, 8.15]], "electronic_permittivity_tensor": [[2.84, 0, 0], [0, 2.76, 0], [0, 0, 2.8]], "born_charges_e": [{"site": "Li1", "mean": 1.19, "tensor": [[1.31, 0, 0], [0, 1.0, 0.12], [0, -0.02, 1.28]]}, {"site": "Li2", "mean": 1.17, "tensor": [[1.26, 0, 0], [0, 1.24, 0], [0, 0, 1.0]]}, {"site": "O", "mean": -1.21, "tensor": [[-1.31, 0, 0], [0, -1.14, 0.08], [0, 0.1, -1.18]]}, {"site": "H", "mean": 0.58, "tensor": [[0.63, 0.18, 0.22], [0.22, 0.54, 0.12], [0.26, 0.14, 0.58]]}, {"site": "Br", "mean": -1.14, "tensor": [[-1.24, -0.05, 0], [-0.01, -1.06, 0], [0, 0, -1.12]]}], "infrared_active_frequencies_cm-1": [93, 105, 126, 127, 140, 146, 151, 191, 207, 213, 239, 265, 383, 422, 468, 502, 654, 656, 731, 1625, 1650, 3503, 3524, 3538], "permittivity_that_each_adds": [0.1, 0.0, 0.01, 1.37, 1.1, 1.42, 1.03, 0.01, 0.1, 0.08, 0.27, 0.01, 0.08, 0.12, 0.05, 0.13, 0.0, 0.09, 0.13, 0.02, 0.01, 0.01, 0.01, 0.02], "other_optical_frequencies_cm-1": [63, 68, 73, 75, 90, 93, 109, 137, 140, 141, 170, 196, 201, 208, 226, 229, 266, 447, 461, 531, 540, 545, 569, 588, 689, 728, 1660, 1673, 3504, 3505, 3514, 3515, 3530], "highest_polar_longitudinal_frequency_cm-1": 3577}, "ground_state": {"method": "r²SCAN", "program": "dft", "energy_above_hull_meV_per_atom": 0, "magnetic_order": "none"}, "notes_on_the_results": {"notes": ["Of the 6.18 that the ions add to the mean permittivity, 1.42 comes from the vibration at 146 cm⁻¹ (kinetic energy 51% Li, 28% O and 18% Br), 1.37 from that at 127 cm⁻¹ (45% Li, 33% O and 19% Br) and 1.10 from that at 140 cm⁻¹ (87% Li). The polar vibrations' mean frequency, weighted by what each adds and taken over inverse squares, is 151 cm⁻¹.", "The lowest optical vibration's kinetic energy is 99% Br, and the highest one's 93% H.", "The structure's symmetry forbids piezoelectricity."], "on_the_method": {"known_error": "In our tests against measurements, in r²SCAN, electronic permittivities of main-group and closed-shell compounds were typically 4% too high (65 crystals), and static ones under 20 were 4% off (85, mostly measured at room temperature), but no tested crystal was molecular or hydrogen-bonded."}}, "run_times": {"this_property": ["r²SCAN DFPT Γ-point phonons, permittivity and Born charges with their ground state (20 atoms, 32 k-points, further k-points of its own for the field's response): 20 s on 16 vCPUs (AMD EPYC)."]}}